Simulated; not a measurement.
{"formula": "Ba2CaO2F2", "space_group": "I4/mmm", "property": "electric field gradients and quadrupole couplings", "method": {"name": "r²SCAN", "program": "dft", "known_error": "In our tests on 74 crystals, 83 quadrupole couplings of various elements lay typically 10% from the measured ones, and within 25% four times in five, though small ones can be far off."}, "notes": ["The gradients are for atoms at rest. Vzz is the tensor's principal value of largest size. A coupling is the size of eQVzz/h, for the isotope's tabulated quadrupole moment Q (Stone, IAEA, INDC(NDS)-0833, 2021).", "The remaining notes are on the crystal's structure and ground state.", "The gap in r²SCAN is typically 20 to 30% too narrow, by our tests."], "structure": {"cell": {"a": 4.445, "c": 13.334}, "sites": [["Ba", "4e", 0, 0, 0.3749], ["Ca", "2a", 0, 0, 0], ["O", "4c", 0, 0.5, 0], ["F", "4e", 0, 0, 0.1795]], "relaxed_in": "r²SCAN", "starting_structure": "a calculated one from the Alexandria database"}, "values": {"sites": {"Ba": {"Vzz_1e21_V_per_m2": -7.73, "asymmetry": 0.0, "isotope": "137Ba", "quadrupole_coupling_size_MHz": 44.1, "highest_NQR_line_MHz": 22.0}, "Ca": {"Vzz_1e21_V_per_m2": 8.56, "asymmetry": 0.0, "isotope": "43Ca", "quadrupole_coupling_size_MHz": 8.44, "highest_NQR_line_MHz": 1.81}, "O": {"Vzz_1e21_V_per_m2": -4.43, "asymmetry": 0.1, "Vzz_axis": "at right angles to c (towards a neighbouring Ca)", "isotope": "17O", "quadrupole_coupling_size_MHz": 2.74, "highest_NQR_line_MHz": 0.821}, "F": {"Vzz_1e21_V_per_m2": -0.86, "asymmetry": 0.0}}}, "ground_state": {"method": "r²SCAN", "program": "dft", "energy_above_hull_meV_per_atom": 96, "magnetic_order": "none"}, "notes_on_the_results": {"notes": ["Among the atoms of O, Vzz lies along 2 different directions.", "By Löwdin's projections, O's p orbital along the axis of Vzz holds 1.73 electrons, and the two across it 1.65 each on average. These counts move charge from anions to cations, so they compare only between sites with like neighbours, and to about 0.03 electron. In our tests an imbalance of under 0.2 electron followed the gradient poorly."]}, "run_times": {"this_property": ["r²SCAN single point with electric field gradients (7 atoms, 288 k-points): 7 s on 4 vCPUs (AMD EPYC).", "r²SCAN single point (7 atoms, 288 k-points): 7 s on 4 vCPUs (AMD EPYC).", "Together these used 56 vCPU-seconds."]}}